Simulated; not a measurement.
{"formula": "BaCo2(AsO4)2", "space_group": "P-1", "property": "relaxed structure and formation energy", "method": {"name": "r²SCAN+U (U = 2.3 eV on Co)", "program": "dft", "known_error": "On oxides and halides with a U in our tests, it missed measured formation enthalpies by 0.03 eV per atom and volumes by 1% on average. Its competing phases and elements may have used any of our builds. Put on one zero, their energies agreed within 0.13 meV per atom in nine of ten, but about one magnetic run in fifty ended in another state."}, "notes": ["The hull is built from a list of measured and predicted phases of these elements, in the same method. Most of those were relaxed by a learned potential and then loosely by DFT, which in a few left the potential's cell as it was.", "The energies of the metals with a U, and of O₂, F₂ and Cl₂, each have a shift that is fitted to measured formation enthalpies.", "A label such as O1 counts that element's sites, in the structure's order.", "The formation energy is relative to bcc Ba, Co's fitted energy, black As (not its usual form) and O₂'s fitted energy.", "Its gap is called direct or indirect in the zone of the magnetic cell, which is twice as large as the crystal's primitive cell and folds its bands.", "In our tests on oxides, the gap in r²SCAN with a U missed measured ones by 0.5 eV on average, and was about as often too wide as too narrow.", "r²SCAN+U can choose the wrong magnetic order, or give one to a crystal that really has none."], "caution": "Some of these results are doubtful; see the notes after them.", "values": {"formation_energy_eV_per_atom": -1.786, "energy_above_hull_meV_per_atom": 72, "band_gap_eV": 3.2, "gap_is_direct": true, "least_direct_gap_eV": 3.2, "density_g_per_cm3": 4.97, "volume_Å3_per_atom": 13.7, "magnetic_order": "antiferromagnetic", "kind_of_order_is_decided_in_this_method": true, "net_moment_μB_per_formula_unit": 0.0, "dimensions_of_bonding": 3, "is_polar": false, "nearest_neighbours_Å": {"As–O": 1.67, "Co–O": 2.0, "Ba–O": 2.73}, "neighbours": {"Ba": "10 O at 2.73 to 3.23 Å [2 more O at 3.60 Å]", "Co": "5 O at 2.00 to 2.17 Å [CoO₅ trigonal bipyramid]", "As": "4 O at 1.67 to 1.73 Å [AsO₄ tetrahedron, angles 105 to 113°]", "O1 and O3": "1 As at 1.68 to 1.69 Å, 1 Co at 2.00 Å (As–O–Co 123 to 124°) and 1 Ba at 2.73 to 2.83 Å", "O2": "1 As at 1.67 Å, 1 Co at 2.17 Å (As–O–Co 162°) and 2 Ba at 2.85 and 3.23 Å", "O4": "1 As at 1.73 Å, 2 Co at 2.06 and 2.09 Å and 1 Ba at 3.12 Å"}, "shortest_distances_of_other_pairs_Å": {"Co–Co": 3.08, "Ba–As": 3.51, "Ba–Co": 3.75}, "lowest_mixture_of_other_formulas": [{"formula": "Co3(AsO4)2", "space_group": "P2_1/c", "share_of_atoms": 0.667, "formation_energy_eV_per_atom": -1.437, "structure_is_from": "the Materials Project"}, {"formula": "Ba3(AsO4)2", "space_group": "R-3m", "share_of_atoms": 0.333, "formation_energy_eV_per_atom": -2.615, "structure_is_from": "the Materials Project"}], "energy_above_that_mixture_meV_per_atom": 44}, "measured": ["Measured on BaCo2As2O8 (R-3): volume 13.08 Å³/atom (293 K, diffraction)."], "structure": {"cell": {"a": 5.393, "b": 5.602, "c": 6.804, "alpha": 76.73, "beta": 83.56, "gamma": 62.89}, "sites": [["Ba", "1a", 0, 0, 0], ["Co", "2i", 0.3098, 0.236, 0.3372], ["As", "2i", 0.3492, 0.3974, 0.7642], ["O", "2i", 0.0802, 0.7074, 0.6915], ["O", "2i", 0.3277, 0.2762, 0.0112], ["O", "2i", 0.3457, 0.585, 0.2864], ["O", "2i", 0.3542, 0.1538, 0.6453]], "relaxed_in": "r²SCAN+U (U = 2.3 eV on Co)", "before_relaxation": {"source": "a calculated one from the Open Quantum Materials Database", "space_group": "P-1", "cell": {"a": 5.452, "b": 5.486, "c": 6.684, "alpha": 73.48, "beta": 81.98, "gamma": 64.36}, "sites": [["Ba", "1a", 0, 0, 0], ["Co", "2i", 0.2947, 0.2264, 0.3417], ["As", "2i", 0.3462, 0.4034, 0.7596], ["O", "2i", 0.0889, 0.7252, 0.672], ["O", "2i", 0.3049, 0.2759, 0.0193], ["O", "2i", 0.3438, 0.582, 0.2878], ["O", "2i", 0.3484, 0.1453, 0.6511]]}}, "notes_on_the_results": {"notes": ["DFT reaches this structure both by itself and after a learned potential has taken the relaxation's first steps. No distortion of lower symmetry was looked for, except any that an order of spins or orbitals brings, so the crystal may be unstable against one.", "Through its 10 O, Ba shares edges with 2 Ba, 4 Co and 4 As, and corners with 4 Co and 2 As. Through its 5 O, Co shares edges with 2 Ba and 1 Co, and corners with 2 Ba and 5 As. Through its 4 O, As shares edges with 2 Ba, and corners with 1 Ba and 5 Co.", "The crystal lies 72 meV per atom above another structure of this formula, a measured one (COD 2219457) in space group R-3. That structure has a formation energy of −1.858 eV per atom and 13.1 Å³ per atom, and is listed with 13 atoms in its primitive cell. On its own mesh of k-points, that structure's gap is 3.0 eV in r²SCAN+U (a full calculation may find another magnetic order, and a gap that differs by about 1 eV).", "Occupations of the d shells' natural orbitals, out of 1 for each spin, with U = 2.3 eV on Co: Co, majority 1.00 × 2, 0.99 × 3 and minority 0.99 × 2, 0.11, 0.08, 0.06.", "The electrons with a U may settle in several states, and this is the lowest that a search found in this cell."]}, "run_times": {"relaxation_and_ground_state": ["The learned potential PET-OMat, first guess at the structure, which DFT may not use (13 atoms): 10 s on 4 vCPUs (Intel Xeon).", "r²SCAN+U single point, 13 runs (13 atoms): from 12 s (60 k-points, light settings) to 37 s (60 k-points, spin-polarised) on 4 vCPUs, summing to 5.2 min.", "r²SCAN+U single point, 19 runs (spin-polarised): from 5 s (26 atoms, 16 k-points, light settings) to 66 s (26 atoms, 140 k-points) on 16 vCPUs, summing to 4.6 min.", "r²SCAN+U search for the lowest filling of the orbitals, 3 runs (spin-polarised, light settings): from 41 s (26 atoms, 9 k-points) to 2.8 min (13 atoms, 18 k-points) on 4 vCPUs (Intel Xeon), summing to 4.5 min.", "r²SCAN+U relaxation, 3 runs (13 atoms, spin-polarised): from 12 s (48 k-points, 6 steps) to 33 s (48 k-points, 9 steps) on 16 vCPUs, summing to 64 s.", "r²SCAN+U single point with band energies, 2 runs (26 atoms, 140 k-points, spin-polarised): 58 s (bands at 29 k-points) and 2.0 min (bands at 133 k-points) on 16 vCPUs (Intel Xeon).", "Together these used 3.0 vCPU-hours."]}}